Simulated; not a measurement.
{"formula": "BiB3O6", "space_group": "C2", "property": "the electronic and static permittivities, Born charges and optical vibrations at Γ", "method": {"name": "a repeat of the dielectric response, starting from the crystal as relaxed in r²SCAN", "program": "VASP 6.6.1", "run_in": "r²SCAN", "the_first_calculation_was_run_in": "r²SCAN", "as_run": ["VASP calculated the response to a field from finite fields, and the vibrations at Γ from displacements in r²SCAN, for the crystal as our DFT code relaxed it."], "by_quantity": ["birefringence: r²SCAN, of the electrons alone, at long wavelengths; in size", "refractive index: r²SCAN, of the electrons alone, at long wavelengths"], "the_first_calculation_in_general": "Perturbation theory gives the electronic permittivity and, except in most magnets, the Born charges. Where it can't take the ground state's functional, another stands in. Harmonic vibrations give the ions' part. Against measurements, r²SCAN's electronic permittivity was typically 5% off (HSE06's 2%), at worst 31% high or 66% low, and the top frequency 3%. Across 120 crystals, r²SCAN's static permittivity was typically 4% off below 20, and 21% above. Our DFT code gives the electrons' response and force constants. A repeat uses VASP. Our own scripts take slopes where runs give only forces or Berry phases, impose symmetry and sum rules, find the modes, and apply Gonze and Lee's formulas.", "caveats": ["VASP's response to a field is on a fixed k-mesh, and unlike our DFT code's has no test of its own error."]}, "notes": ["VASP calculated the response to a field from finite fields, and the vibrations at Γ from displacements in r²SCAN, for the crystal as our DFT code relaxed it.", "VASP's response to a field is on a fixed k-mesh, and unlike our DFT code's has no test of its own error. We set its finite fields up to 2.5 times as strong as those from which VASP warns of tunnelling."], "structure": {"cell": {"a": 7.09, "b": 5.077, "c": 6.545, "beta": 105.25}, "sites": [["Bi", "2a", 0, 0, 0], ["B", "2b", 0, 0.7144, 0.5], ["B", "4c", 0.2485, 0.5585, 0.3052], ["O", "4c", 0.0927, 0.8894, 0.6829], ["O", "4c", 0.1477, 0.5486, 0.4519], ["O", "4c", 0.2084, 0.7034, 0.1227]], "relaxed_in": "r²SCAN", "starting_structure": "a measured one from the Crystallography Open Database"}, "values": {"electronic_permittivity": 3.31, "static_permittivity": 8.6, "refractive_index": 1.82, "birefringence": 0.166, "lowest_optical_vibration_at_Γ_in_cm⁻¹": 133, "highest_vibration_at_Γ_without_the_longitudinal_shift_in_cm⁻¹": 1455, "highest_vibration_at_Γ_with_the_longitudinal_shift_in_cm⁻¹": 1506}, "notes_on_the_results": {"notes": ["Electronic permittivity ε∞, with the ions held: 3.09 along b, and from 3.15 to 3.70 in the plane of a and c, with a mean of 3.31. Well below the gap and above the vibrations, the mean gives a refractive index of 1.820, and the birefringence is 0.166.", "Born charges in e, as means over directions: Bi +4.11 (principal values +3.47, +3.61 and +5.25), B1 +2.86 (principal values +2.61, +2.76 and +3.21), B2 +2.23 (principal values +0.93, +2.74 and +3.03), O1 −2.02 (principal values −2.90, −2.32 and −0.83), O2 −1.76 (principal values −3.00, −1.35 and −0.93), O3 −1.94 (principal values −3.24, −1.84 and −0.73).", "Static permittivity, with the ions free and the cell held: 5.65 along b, and from 7.11 to 13.0 in the plane of a and c, with a mean of 8.60. Of the 5.29 that the ions add to the mean, 1.18 comes from the vibration at 169 cm⁻¹ (kinetic energy 60% O, 30% Bi and 10% B), 0.98 from that at 141 cm⁻¹ (75% O, 13% Bi and 11% B) and 0.97 from that at 133 cm⁻¹ (57% O, 29% Bi and 14% B). The polar vibrations' mean frequency, weighted by what each adds and taken over inverse squares, is 183 cm⁻¹.", "Optical vibrations at Γ, without the longitudinal shift, run from 133 to 1455 cm⁻¹, and number 27. The lowest one's kinetic energy is 57% O, 29% Bi and 14% B, and the highest one's 68% B and 32% O. With the field that a long polar wave brings, the highest frequency in any direction is 1506 cm⁻¹."]}, "run_times": {"this_calculation": ["VASP, r²SCAN finite-field permittivity and Born charges with their ground state (10 atoms, 75 k-points): 10 min on 16 vCPUs (AMD EPYC).", "VASP, r²SCAN forces in one displaced cell for Γ phonons, 36 runs (10 atoms, 96 k-points): 40 s to 1.8 min each on 16 vCPUs, summing to 37 min.", "Together these used 13 vCPU-hours."]}}